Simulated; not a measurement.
{"formula": "BaZrSeS2", "space_group": "P4/mmm", "property": "band gap", "method": {"name": "HSE06, without phonons or spin–orbit coupling, but for the values that name the coupling", "program": "dft", "known_error": "In our tests on 150 semiconductors to which it gave 1 to 4 eV, HSE06 missed the measured gap by 0.3 eV on average, and was up to about 1 eV too narrow in ionic ones."}, "notes": ["In our tests on 16 gaps under 4 eV, HSE06 with the coupling was 0.2 eV narrower than measured on average, and it can be 1 eV narrower in an ionic crystal."], "values": {"band_gap_eV": 1.03, "gap_type": "indirect", "valence_top_at": "A", "conduction_bottom_at": "Γ", "least_direct_gap_eV": 1.35, "least_direct_gap_at": "Γ", "band_gap_with_spin_orbit_eV": 0.98}, "structure": {"cell": {"a": 5.002, "c": 5.273}, "sites": [["Ba", "1a", 0, 0, 0], ["Zr", "1d", 0.5, 0.5, 0.5], ["Se", "1c", 0.5, 0.5, 0], ["S", "2e", 0, 0.5, 0.5]], "relaxed_in": "r²SCAN+rVV10", "starting_structure": "a calculated one from the Alexandria database"}, "ground_state": {"method": "r²SCAN+rVV10", "program": "dft", "energy_above_hull_meV_per_atom": 59, "band_gap_eV": 0.61, "magnetic_order": "none"}, "notes_on_the_results": {"notes": ["The gap with spin–orbit coupling is HSE06's, less the 0.05 eV that the coupling takes from the gap in r²SCAN on this structure."]}, "run_times": {"this_property": ["HSE06 single point with band energies (5 atoms, 108 k-points, bands at 8 k-points): 15 s on 16 vCPUs (AMD EPYC).", "r²SCAN single point, 2 runs (5 atoms): 6 s (5×5×5 k-mesh) and 8 s (288 k-points) on 4 vCPUs (AMD EPYC).", "r²SCAN single point with band energies, 2 runs (5 atoms, 180 k-points): 7 s (bands at 108 k-points) and 7 s (bands at 26 k-points) on 4 vCPUs (AMD EPYC).", "r²SCAN+SOC single point with band energies (5 atoms, 108 k-points, with a search for the band edges over many further k-points): 8 s on 16 vCPUs (AMD EPYC).", "Together these used 8.0 vCPU-minutes.", "Of these, the runs added for a study of the band edges with spin–orbit coupling (methods run: r²SCAN, r²SCAN+SOC) used 4.0 vCPU-minutes.", "A calculation may also rest on runs that weren't added for it."]}}